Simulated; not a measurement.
{"material": "amorphous SiO₂/largely crystalline HfO₂ with an oxide layer of 75% Ti and 25% Lu", "family": "dipole layers between amorphous silica and largely crystalline hafnia", "design": {"dopant": "Ti", "codopant": "Lu", "share": 25}, "added_cations_1e14_per_cm2": {"Lu": 1.81, "Ti": 5.44}, "method": "Learned potentials made this structure. NEP89 quenched the two films, and PET-MAD relaxed them, and then, with every mass set to 25 u, melted the middle of the stack at 5000 K, held it at 3200 K for 4.5 ps, cooled it to 1400 K in 9 ps and then to 100 K, and relaxed it. r²SCAN at 500 eV (PAW, Γ point, dipole correction) then relaxed it for up to 12 steps, towards 0.12 eV/Å. Atoms tagged 0 stayed where the potentials put them, and those tagged 2 moved as one body. The undoped stacks' and crystalline oxides' values were calculated beforehand in the DFT code, with the same PAW files. A threshold shift is the vacuum step of a blank, which is the same stack with a layer of HfO₂, less this stack's.", "check_against_measurements": "This method missed its check: for six elements, differences between mean shifts were 0.32 V off, where 0.25 was allowed and predicting no change gives 0.44. That supports a large change's direction, and not its size. The other quantities are unchecked. No measured shift was compared for Lu. Measured with Ti alone, in other stacks: about +0.25 V for 1 nm of its oxide (Maeng et al., Applied Physics Letters 96, 082905, 2010).", "limits": "There is no silicon channel, gate metal or fixed charge, and the layer was put at the interface by hand. The potentials have no explicit long-range electrostatics. PET-MAD's energies favour large dipoles more than r²SCAN's do, so it probably exaggerates differences between layers. The slab's free faces can set its gap. The melt's height is fixed by an assumed volume for each oxide, which the added thickness mostly repeats.", "note": "This is one small glass. Its step scatters from glass to glass by 0.6 to 1.2 V, depending on the layer, so only the mean of many is a prediction. A state's shares are as the DFT code divides it among the atoms, and another division would give other shares.", "zero_of_the_shifts": "The blank only adds HfO₂ to HfO₂, which should shift nothing, yet its vacuum step lies 0.26 ± 0.05 V from that of the stack with no layer, for an unknown cause. So the zero of these shifts is unsure by about that much, and those from the blank were mostly more negative than the measured ones. This layer's mean shift is negative from the blank and positive from the stack with no layer, so the calculation doesn't show which way it moves a threshold.", "threshold_shift_of_all_cells_V": {"mean": -0.099, "standard_error": 0.064, "cells": 126, "mean_from_the_stack_with_no_layer": 0.167}, "r2SCAN": {"vacuum_step_hafnia_less_silica_eV": -0.253, "slab_gap_eV": 2.769, "highest_filled_state_shares": {"O": 0.95, "Si": 0.0, "Hf": 0.05, "Lu": 0.0, "Ti": 0.0}, "lowest_empty_state_shares": {"O": 0.19, "Si": 0.0, "Hf": 0.02, "Lu": 0.0, "Ti": 0.77}, "threshold_shift_V": -1.746, "largest_force_left_eV_per_angstrom": 0.155, "dopants": {"Lu": {"effective_coordination_number": 4.88, "oxygen_bond_angstrom": 2.175, "share_of_its_oxygens_on_Si": 0.7, "share_of_its_oxygens_on_Hf": 0.3}, "Ti": {"effective_coordination_number": 4.47, "oxygen_bond_angstrom": 1.888, "share_of_its_oxygens_on_Si": 0.09, "share_of_its_oxygens_on_Hf": 0.73}}, "Si_O_Si_bridges": 42, "oxygens_on_one_Si": 12, "O_O_bonds": 0}, "HSE06_on_that_structure": {"vacuum_step_hafnia_less_silica_eV": -0.299, "slab_gap_eV": 4.018}, "structure_from_the_learned_potentials": {"cell_angstrom": [10.5, 10.5, 29.0], "elements": "O O O O Si O O Si O O O Si O O Si O O Si O O O O O O O O O O Si O Si O Si O O Si O Si O O O O Si O Si O O Si O O Si Si Si O O Si O O O O O Si Si O Si Si O Si Si Si O O O O O O O O O O O Hf Hf O Hf Hf O O O O O O O O O O O O O Hf O Hf O Hf O O O Hf O O O O Hf O O O O O Hf O Hf O Hf Hf Hf Hf Hf Hf Hf Hf O O O Hf Hf O O Hf O O O Hf O Hf O Lu Ti Ti O Ti Lu O O O O O O O Ti Ti O O O Ti O O O", "tags": "10111101010011110011001101001001100010001001010101010111000000010100100111211111222121211122212122222212121112221111221211211111212212222222111211111111111111111111111", "positions_angstrom": [[4.508, 3.177, 11.455], [8.316, 8.392, 5.478], [8.597, 9.507, 14.321], [2.253, 3.89, 9.956], [0.699, 1.438, 16.232], [9.278, 6.213, 10.071], [6.318, 6.711, 5.299], [3.843, 3.571, 9.959], [1.421, 1.264, 5.553], [5.963, 1.146, 10.492], [6.534, 1.057, 5.978], [5.37, 5.598, 5.991], [3.655, 0.131, 10.374], [7.406, 5.686, 11.803], [8.283, 9.377, 11.534], [1.747, 6.158, 11.65], [9.181, 1.003, 5.62], [1.27, 0.757, 8.85], [6.884, 9.615, 12.302], [6.763, 2.815, 12.53], [0.269, 9.429, 5.754], [5.67, 9.144, 5.786], [8.88, 7.917, 12.128], [3.258, 7.131, 9.558], [2.613, 5.385, 7.594], [9.918, 5.89, 12.763], [7.86, 4.992, 8.156], [8.038, 2.604, 7.336], [3.091, 7.0, 11.224], [3.978, 0.631, 5.754], [2.709, 4.539, 6.21], [9.83, 3.715, 9.879], [2.291, 9.979, 11.003], [3.137, 3.019, 6.507], [5.168, 0.045, 8.052], [8.206, 8.943, 8.378], [0.982, 1.78, 10.041], [0.126, 0.5, 6.137], [1.202, 4.577, 5.618], [2.591, 0.856, 7.923], [5.452, 6.764, 15.777], [9.595, 8.329, 7.8], [6.825, 8.054, 6.061], [2.757, 8.556, 11.704], [2.78, 1.459, 6.422], [4.278, 2.345, 9.02], [8.992, 4.563, 5.816], [8.803, 6.348, 11.604], [10.44, 6.802, 5.826], [5.053, 0.909, 13.072], [10.389, 5.257, 6.298], [0.806, 3.314, 10.457], [3.793, 6.082, 8.435], [9.387, 10.47, 11.875], [0.782, 3.714, 12.02], [5.597, 1.89, 11.908], [3.939, 5.173, 5.322], [8.042, 10.459, 7.813], [7.034, 8.044, 7.69], [0.086, 0.824, 7.749], [4.993, 6.322, 7.392], [9.786, 8.22, 6.184], [7.77, 4.099, 6.806], [8.077, 9.017, 9.969], [9.235, 4.966, 9.025], [4.758, 0.837, 9.416], [6.305, 4.276, 6.148], [5.329, 0.082, 6.428], [0.939, 5.192, 12.68], [7.97, 1.132, 6.701], [10.423, 5.112, 7.933], [1.334, 9.853, 9.691], [9.881, 6.922, 19.975], [9.975, 4.857, 17.77], [5.782, 7.035, 23.646], [4.607, 7.067, 20.038], [7.082, 3.59, 19.355], [9.807, 3.515, 20.078], [1.648, 3.179, 19.1], [1.084, 0.641, 17.618], [8.544, 1.783, 21.884], [1.824, 8.78, 23.273], [4.411, 0.032, 22.173], [7.351, 9.736, 18.714], [9.658, 3.533, 22.173], [6.195, 5.472, 19.488], [5.823, 5.278, 21.69], [4.693, 5.285, 18.172], [4.897, 0.126, 19.971], [8.137, 6.576, 15.063], [8.224, 7.029, 23.699], [2.972, 0.031, 23.697], [3.295, 5.282, 21.885], [4.816, 9.125, 14.166], [0.531, 7.033, 23.645], [2.451, 5.27, 17.114], [5.782, 3.531, 23.648], [0.574, 8.779, 21.688], [2.972, 3.531, 23.701], [1.824, 5.281, 23.273], [8.223, 0.03, 23.697], [7.076, 8.78, 23.274], [7.3, 5.415, 17.683], [1.824, 1.779, 23.273], [7.213, 7.333, 19.608], [0.572, 5.282, 21.686], [0.802, 3.026, 16.208], [9.002, 8.659, 19.308], [2.335, 5.628, 19.607], [3.295, 1.782, 21.884], [8.546, 8.78, 21.884], [8.544, 5.282, 21.883], [5.74, 8.81, 19.546], [4.119, 2.383, 17.982], [0.64, 9.037, 14.237], [9.808, 10.434, 20.013], [8.223, 3.532, 23.7], [5.822, 1.773, 21.691], [0.824, 5.012, 16.124], [0.572, 1.772, 21.689], [3.289, 6.818, 18.373], [6.462, 9.522, 15.98], [7.075, 1.779, 23.275], [0.981, 8.858, 16.683], [10.152, 0.407, 13.69], [0.427, 5.181, 19.598], [0.206, 1.725, 19.387], [7.91, 0.245, 16.868], [4.409, 3.532, 22.177], [5.616, 1.957, 19.306], [2.972, 7.031, 23.698], [5.823, 8.779, 21.69], [7.076, 1.209, 14.941], [9.661, 0.032, 22.172], [7.075, 5.281, 23.275], [3.295, 8.781, 21.883], [0.532, 3.533, 23.642], [4.41, 7.033, 22.174], [5.782, 0.032, 23.646], [0.531, 0.031, 23.645], [9.255, 2.272, 13.671], [9.526, 7.742, 14.282], [6.359, 4.436, 14.462], [9.661, 7.032, 22.171], [1.63, 7.959, 18.22], [5.693, 4.905, 12.517], [8.405, 3.692, 17.887], [6.331, 10.158, 13.968], [1.684, 0.248, 12.289], [6.919, 5.552, 15.856], [2.742, 9.803, 13.953], [9.725, 0.79, 15.797], [0.235, 7.087, 15.864], [8.128, 3.667, 16.04], [9.495, 9.112, 17.435], [6.724, 1.553, 17.705], [4.652, 8.414, 17.873], [2.921, 8.764, 15.88], [4.916, 8.44, 15.981], [3.328, 3.831, 18.59], [1.528, 0.836, 14.938], [4.528, 3.617, 20.081], [4.505, 4.926, 9.414], [7.687, 2.8, 14.327], [9.231, 1.988, 18.066], [1.405, 5.118, 14.187], [4.316, 6.375, 12.002]]}, "structure_after_r2SCAN": {"cell_angstrom": [10.5, 10.5, 29.0], "elements": "O O O O Si O O Si O O O Si O O Si O O Si O O O O O O O O O O Si O Si O Si O O Si O Si O O O O Si O Si O O Si O O Si Si Si O O Si O O O O O Si Si O Si Si O Si Si Si O O O O O O O O O O O Hf Hf O Hf Hf O O O O O O O O O O O O O Hf O Hf O Hf O O O Hf O O O O Hf O O O O O Hf O Hf O Hf Hf Hf Hf Hf Hf Hf Hf O O O Hf Hf O O Hf O O O Hf O Hf O Lu Ti Ti O Ti Lu O O O O O O O Ti Ti O O O Ti O O O", "tags": "10111101010011110011001101001001100010001001010101010111000000010100100111211111222121211122212122222212121112221111221211211111212212222222111211111111111111111111111", "positions_angstrom": [[4.452, 3.191, 11.421], [8.316, 8.392, 5.478], [8.643, 9.528, 14.247], [2.227, 3.866, 9.862], [0.927, 1.471, 16.028], [9.296, 6.203, 10.08], [6.318, 6.711, 5.299], [3.822, 3.572, 9.924], [1.421, 1.264, 5.553], [5.932, 1.178, 10.474], [6.534, 1.057, 5.978], [5.37, 5.598, 5.991], [3.646, 0.135, 10.31], [7.48, 5.568, 11.837], [8.397, 9.393, 11.484], [1.782, 6.173, 11.513], [9.181, 1.003, 5.62], [1.27, 0.757, 8.85], [7.062, 9.91, 12.202], [6.7, 2.788, 12.513], [0.269, 9.429, 5.754], [5.67, 9.144, 5.786], [8.801, 7.89, 12.137], [3.296, 7.174, 9.513], [2.613, 5.385, 7.594], [10.018, 5.946, 12.75], [7.86, 4.992, 8.156], [8.038, 2.604, 7.336], [3.144, 7.014, 11.171], [3.978, 0.631, 5.754], [2.709, 4.539, 6.21], [9.808, 3.685, 9.839], [2.316, 9.938, 10.936], [3.137, 3.019, 6.507], [5.168, 0.045, 8.052], [8.206, 8.943, 8.378], [0.963, 1.759, 10.048], [0.126, 0.5, 6.137], [1.202, 4.577, 5.618], [2.591, 0.856, 7.923], [5.476, 6.774, 15.682], [9.595, 8.329, 7.8], [6.825, 8.054, 6.061], [2.836, 8.561, 11.654], [2.78, 1.459, 6.422], [4.28, 2.363, 8.972], [8.992, 4.563, 5.816], [8.827, 6.326, 11.619], [10.44, 6.802, 5.826], [4.849, 0.968, 13.019], [10.389, 5.257, 6.298], [0.792, 3.308, 10.404], [3.793, 6.082, 8.435], [9.66, 10.316, 11.749], [0.79, 3.745, 11.952], [5.519, 1.884, 11.896], [3.939, 5.173, 5.322], [8.042, 10.459, 7.813], [7.034, 8.044, 7.69], [0.086, 0.824, 7.749], [4.993, 6.322, 7.392], [9.786, 8.22, 6.184], [7.77, 4.099, 6.806], [8.096, 8.982, 9.955], [9.235, 4.966, 9.025], [4.756, 0.862, 9.391], [6.305, 4.276, 6.148], [5.329, 0.082, 6.428], [1.029, 5.219, 12.585], [7.97, 1.132, 6.701], [10.423, 5.112, 7.933], [1.336, 9.826, 9.647], [10.21, 6.877, 19.756], [10.24, 4.842, 17.593], [6.122, 6.982, 23.425], [4.945, 6.996, 19.812], [7.379, 3.557, 19.155], [10.12, 3.46, 19.858], [1.943, 3.158, 18.876], [1.358, 0.621, 17.366], [8.885, 1.73, 21.663], [2.165, 8.727, 23.051], [4.751, -0.022, 21.952], [7.68, 9.75, 18.609], [9.998, 3.48, 21.952], [6.487, 5.435, 19.298], [6.163, 5.225, 21.469], [5.012, 5.215, 17.931], [5.187, 0.079, 19.77], [8.159, 6.668, 14.981], [8.564, 6.976, 23.477], [3.312, -0.022, 23.476], [3.636, 5.228, 21.664], [5.206, 9.127, 14.033], [0.871, 6.98, 23.423], [2.743, 5.209, 16.901], [6.122, 3.478, 23.427], [0.914, 8.726, 21.466], [3.313, 3.478, 23.479], [2.164, 5.228, 23.051], [8.564, -0.023, 23.476], [7.417, 8.727, 23.053], [7.586, 5.387, 17.503], [2.165, 1.726, 23.052], [7.525, 7.297, 19.375], [0.913, 5.228, 21.465], [0.998, 3.054, 16.037], [9.313, 8.611, 19.131], [2.644, 5.617, 19.402], [3.635, 1.729, 21.663], [8.887, 8.727, 21.662], [8.884, 5.229, 21.661], [6.044, 8.778, 19.342], [4.4, 2.309, 17.78], [0.673, 9.101, 14.244], [10.156, 10.39, 19.798], [8.563, 3.479, 23.479], [6.163, 1.72, 21.469], [1.081, 5.034, 15.969], [0.912, 1.719, 21.467], [3.605, 6.75, 18.153], [6.728, 9.485, 15.973], [7.415, 1.726, 23.053], [1.249, 8.91, 16.422], [10.42, 0.425, 13.515], [0.745, 5.135, 19.399], [0.506, 1.683, 19.186], [8.232, 0.249, 16.791], [4.75, 3.479, 21.956], [5.896, 1.91, 19.125], [3.313, 6.977, 23.477], [6.163, 8.726, 21.469], [7.189, 1.23, 14.866], [10.001, -0.021, 21.95], [7.416, 5.228, 23.054], [3.635, 8.728, 21.662], [0.872, 3.48, 23.421], [4.75, 6.98, 21.952], [6.123, -0.021, 23.425], [0.872, -0.022, 23.423], [9.317, 2.211, 13.455], [9.634, 7.732, 14.236], [6.461, 4.427, 14.452], [10.001, 6.978, 21.95], [1.958, 7.873, 17.85], [5.702, 4.866, 12.528], [8.685, 3.657, 17.69], [6.774, 10.101, 14.022], [1.776, 0.248, 12.222], [6.954, 5.621, 15.778], [3.25, 10.178, 13.767], [9.965, 0.81, 15.596], [0.422, 7.033, 15.668], [8.4, 3.595, 15.858], [9.787, 9.097, 17.25], [6.997, 1.544, 17.539], [4.857, 8.446, 17.729], [3.207, 9.042, 15.633], [5.1, 8.524, 15.847], [3.629, 3.772, 18.358], [1.749, 0.973, 14.693], [4.831, 3.578, 19.857], [4.49, 4.93, 9.406], [7.826, 2.803, 14.212], [9.499, 1.918, 17.88], [1.648, 5.112, 14.027], [4.363, 6.377, 11.943]]}, "run_times": ["melt and quench of 2 cells with the learned potential PET-MAD, 64 runs (167 atoms): 2,076 to 5,847 s each on 4 vCPUs (AMD EPYC, Intel Xeon).", "r²SCAN relaxation, 128 runs (167 atoms): 122 to 1,165 s each on 16 vCPUs (AMD EPYC, Intel Xeon).", "HSE06 single point, 4 runs (167 atoms): 754 to 1,381 s each on 16 vCPUs (Intel Xeon)."]}